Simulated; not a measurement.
{"formula": "TiPd3In2", "space_group": "Cmmm", "property": "plasma frequency and Fermi velocity", "method": {"name": "r²SCAN", "program": "The DFT code and BoltzTraP2 26.3.1", "known_error": "In our tests on 28 metals, its plasma frequencies missed the measured ones by 13% in the median and were mostly too high, most of all in the magnets Fe and FeSn, at 1.7 and 2.6 times the measured."}, "notes": ["BoltzTraP2 interpolated the bands from 478 irreducible k-points. The sums over the Fermi surface are at 300 K, without spin–orbit coupling. The plasma frequency is Drude's, unscreened. All electrons are taken to have one mean free path λ, which isn't calculated. Correlations that make electrons heavier are left out."], "structure": {"cell": {"a": 4.579, "b": 13.796, "c": 6.428}, "sites": [["Ti", "4i", 0, 0.1627, 0], ["Pd", "4k", 0, 0, 0.2449], ["Pd", "8n", 0, 0.3233, 0.2228], ["In", "2b", 0.5, 0, 0], ["In", "2c", 0.5, 0, 0.5], ["In", "4j", 0, 0.1675, 0.5]], "relaxed_in": "r²SCAN", "starting_structure": "a calculated one from the Alexandria database"}, "values": {"plasma_frequency_eV": 3.14, "rms_fermi_velocity_1e5_m_per_s": 4.2, "resistivity_times_mean_free_path_1e-16_ohm_m2": 22.5, "lowest_plasma_frequency_eV": 2.17, "highest_plasma_frequency_eV": 3.67, "resistivity_times_mean_free_path_along_best_axis_1e-16_ohm_m2": 16.3, "resistivity_times_mean_free_path_along_worst_axis_1e-16_ohm_m2": 43.6}, "ground_state": {"method": "r²SCAN", "program": "dft", "energy_above_hull_meV_per_atom": 4, "magnetic_order": "none"}, "notes_on_the_results": {"notes": ["The plasma frequency is 3.67 eV along c, 3.39 along a and 2.17 along b, with a root mean square of 3.14. On their own k-mesh, these sums have 0.36 states per eV and atom at the Fermi level.", "The resistivity times λ is 16.3 × 10⁻¹⁶ Ω m² along c, 20.4 along a and 43.6 along b, with a harmonic mean of 22.5."]}, "run_times": {"this_property": ["r²SCAN single point with band energies, 5 runs (12 atoms, 216 k-points): from 11 s (bands at 80 k-points) to 21 s (bands at 478 k-points) on 16 vCPUs (AMD EPYC), summing to 83 s.", "BoltzTraP2, band interpolation and Boltzmann transport, 3 runs (12 atoms, 7 bands): from 4 s (80 irreducible k-points) to 5 s (478 irreducible k-points) on 4 vCPUs (AMD EPYC), summing to 14 s.", "Together these used 23 vCPU-minutes."]}}